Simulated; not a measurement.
{"formula": "Y4Al2O9", "space_group": "P2_1/c", "property": "phonon spectrum", "method": {"name": "harmonic phonons by finite displacements in r²SCAN", "program": "The DFT code for the forces and phonopy 4.13 for the interpolation, with our own scripts for the force constants and sums", "known_error": "In our tests of r²SCAN on insulators without moments, the highest optical frequency at Γ, without any longitudinal shift, was typically 1.3% from the measured one (91 crystals) and the entropy at 298 K 1.2% (62), with nine in ten within about 6 and 4%, but one soft polar mode was 30% too low."}, "notes": ["The force constants are from frozen waves at 8 distinct wavevectors, on a superlattice that is at least 14 Å across.", "The LO–TO splitting is from Born charges and ε∞ found by perturbation theory with r²SCAN.", "The optical frequencies at Γ are without the shift of the longitudinal modes.", "The sums over the modes are given whether or not the crystal survives to each temperature, and leave out anharmonicity and thermal expansion.", "An instability between the calculated wavevectors could be missed, as could a weak one to a uniform strain.", "The Debye temperature is that of a Debye spectrum with the same mean frequency, and can lie far from the usual one, which rests on the sound waves.", "The dispersion's lines are in the reciprocal axes of the conventional cell, and run from Γ up to the wave that doubles the primitive cell. A point with * is interpolated, which is least sure for the lowest branches, and can make a real mode imaginary. At ζ = 0 the longitudinal modes have their shift for that direction. Only the lowest and the highest modes are listed, and … stands for the rest.", "Wavevectors q are in the reciprocal axes of the conventional cell.", "The remaining notes are on the crystal's structure and ground state.", "The gap in r²SCAN is typically 20 to 30% too narrow, by our tests."], "values": {"has_imaginary_modes": false, "highest_frequency_cm-1": 916, "optical_frequencies_at_gamma_cm-1": [75, 85, 88, 88, 90, 95, 96, 103, 109, 110, 111, 111, 117, 119, 124, 129, 131, 132, 133, 135, 138, 140, 145, 147, 149, 152, 154, 154, 155, 158, 160, 162, 166, 173, 175, 175, 176, 181, 184, 184, 186, 192, 200, 203, 204, 209, 209, 217, 222, 229, 232, 232, 233, 236, 238, 247, 247, 248, 249, 250, 252, 258, 259, 266, 268, 270, 272, 275, 279, 280, 282, 284, 285, 299, 302, 305, 312, 314, 315, 316, 316, 318, 321, 331, 332, 334, 335, 339, 339, 343, 344, 347, 349, 353, 355, 356, 361, 361, 365, 366, 368, 377, 380, 382, 388, 391, 393, 394, 398, 401, 402, 403, 407, 411, 416, 421, 422, 423, 425, 428, 429, 441, 442, 452, 453, 453, 455, 459, 475, 478, 483, 486, 490, 498, 499, 506, 507, 513, 531, 532, 538, 541, 549, 555, 566, 591, 601, 603, 607, 702, 703, 710, 716, 735, 746, 747, 750, 755, 764, 770, 774, 785, 785, 788, 798, 800, 815, 815, 817, 830, 854, 862, 879, 899, 900, 901, 901], "highest_longitudinal_frequency_at_gamma_cm-1": 916, "frequencies_at_zone_boundary_cm-1": {"q = (0, 0, 1/2)": [55, 55, 58, 58, 73, 73, 90, 90, 102, 102, 106, 106, 111, 111, 117, 117, 120, 120, 126, 126, 132, 132, 140, 140, 141, 141, 145, 145, 150, 150, 153, 153, 160, 160, 164, 164, 173, 173, 176, 176, 180, 180, 188, 188, 191, 191, 199, 199, 214, 214, 218, 218, 227, 227, 238, 238, 242, 242, 246, 246, 249, 249, 253, 253, 258, 258, 266, 266, 273, 273, 278, 278, 283, 283, 292, 292, 297, 297, 307, 307, 315, 315, 319, 319, 325, 325, 331, 331, 336, 336, 342, 342, 344, 344, 347, 347, 356, 356, 360, 360, 369, 369, 376, 376, 378, 378, 388, 388, 395, 395, 398, 398, 408, 408, 413, 413, 416, 416, 422, 422, 424, 424, 435, 435, 442, 442, 444, 444, 450, 450, 473, 473, 484, 484, 493, 493, 498, 498, 503, 503, 523, 523, 534, 534, 552, 552, 570, 570, 597, 597, 604, 604, 703, 703, 712, 712, 742, 742, 751, 751, 756, 756, 776, 776, 789, 789, 802, 802, 807, 807, 823, 823, 849, 849, 881, 881, 900, 900, 902, 902], "q = (0, 1/2, 0)": [55, 55, 61, 61, 73, 73, 96, 96, 101, 101, 106, 106, 108, 108, 113, 113, 114, 114, 125, 125, 136, 136, 142, 142, 146, 146, 147, 147, 149, 149, 156, 156, 163, 163, 163, 163, 171, 171, 177, 177, 185, 185, 186, 186, 192, 192, 196, 196, 215, 215, 216, 216, 223, 223, 231, 231, 238, 238, 249, 249, 250, 250, 255, 255, 260, 260, 270, 270, 271, 271, 276, 276, 285, 285, 286, 286, 296, 296, 313, 313, 314, 314, 315, 315, 330, 330, 334, 334, 337, 337, 339, 339, 342, 342, 349, 349, 357, 357, 360, 360, 373, 373, 377, 377, 380, 380, 383, 383, 390, 390, 397, 397, 402, 402, 404, 404, 417, 417, 420, 420, 428, 428, 432, 432, 443, 443, 450, 450, 462, 462, 470, 470, 482, 482, 489, 489, 500, 500, 510, 510, 525, 525, 537, 537, 548, 548, 563, 563, 594, 594, 607, 607, 706, 706, 712, 712, 741, 741, 753, 753, 767, 767, 776, 776, 783, 783, 800, 800, 812, 812, 817, 817, 843, 843, 887, 887, 900, 900, 902, 902], "q = (1/2, 0, 0)": [59, 75, 76, 77, 88, 90, 92, 94, 95, 98, 104, 110, 114, 115, 119, 124, 125, 125, 131, 132, 136, 137, 138, 141, 143, 144, 147, 149, 149, 152, 156, 156, 160, 163, 169, 171, 175, 180, 183, 186, 188, 189, 190, 194, 195, 200, 204, 205, 207, 212, 214, 217, 217, 219, 224, 227, 228, 231, 232, 234, 238, 242, 243, 248, 251, 260, 260, 263, 279, 283, 284, 286, 287, 288, 289, 292, 300, 301, 301, 305, 306, 310, 311, 316, 316, 327, 327, 328, 332, 332, 334, 337, 343, 344, 349, 351, 354, 355, 359, 359, 365, 366, 370, 371, 376, 380, 382, 387, 387, 390, 395, 395, 406, 411, 416, 417, 422, 424, 430, 437, 441, 442, 442, 444, 445, 448, 455, 457, 459, 461, 477, 486, 488, 490, 495, 496, 503, 510, 512, 513, 515, 522, 524, 526, 541, 551, 559, 568, 581, 592, 593, 593, 706, 708, 716, 729, 735, 747, 748, 756, 758, 768, 768, 774, 795, 796, 806, 807, 808, 811, 813, 822, 832, 836, 839, 857, 905, 907, 908, 916], "q = (0, 1/2, 1/2)": [60, 60, 71, 71, 80, 80, 91, 91, 93, 93, 98, 98, 112, 112, 118, 118, 119, 119, 131, 131, 135, 135, 140, 140, 144, 144, 150, 150, 153, 153, 156, 156, 157, 157, 164, 164, 172, 172, 175, 175, 177, 177, 186, 186, 197, 197, 202, 202, 207, 207, 215, 215, 217, 217, 227, 227, 238, 238, 244, 244, 251, 251, 257, 257, 261, 261, 272, 272, 276, 276, 281, 281, 285, 285, 287, 287, 295, 295, 300, 300, 316, 316, 319, 319, 327, 327, 334, 334, 336, 336, 345, 345, 350, 350, 351, 351, 360, 360, 362, 362, 371, 371, 373, 373, 377, 377, 382, 382, 395, 395, 396, 396, 404, 404, 407, 407, 417, 417, 420, 420, 428, 428, 432, 432, 441, 441, 441, 441, 463, 463, 478, 478, 482, 482, 489, 489, 498, 498, 499, 499, 531, 531, 535, 535, 556, 556, 559, 559, 599, 599, 603, 603, 705, 705, 709, 709, 747, 747, 751, 751, 764, 764, 781, 781, 786, 786, 798, 798, 806, 806, 816, 816, 842, 842, 890, 890, 900, 900, 902, 902], "q = (1/2, 1/2, 1/2)": [70, 70, 84, 84, 87, 87, 92, 92, 102, 102, 103, 103, 108, 108, 113, 113, 122, 122, 125, 125, 134, 134, 135, 135, 149, 149, 151, 151, 156, 156, 162, 162, 167, 167, 171, 171, 178, 178, 182, 182, 193, 193, 197, 197, 200, 200, 203, 203, 211, 211, 214, 214, 220, 220, 222, 222, 231, 231, 235, 235, 239, 239, 241, 241, 254, 254, 258, 258, 275, 275, 281, 281, 290, 290, 292, 292, 298, 298, 305, 305, 308, 308, 312, 312, 321, 321, 328, 328, 332, 332, 336, 336, 346, 346, 351, 351, 357, 357, 363, 363, 368, 368, 374, 374, 380, 380, 386, 386, 386, 386, 396, 396, 404, 404, 414, 414, 429, 429, 429, 429, 435, 435, 440, 440, 448, 448, 451, 451, 475, 475, 476, 476, 479, 479, 495, 495, 505, 505, 508, 508, 521, 521, 533, 533, 552, 552, 557, 557, 589, 589, 589, 589, 709, 709, 719, 719, 748, 748, 755, 755, 767, 767, 772, 772, 792, 792, 795, 795, 804, 804, 815, 815, 841, 841, 854, 854, 906, 906, 910, 910], "q = (1/2, 1/2, 0)": [71, 71, 81, 81, 86, 86, 93, 93, 97, 97, 103, 103, 111, 111, 114, 114, 120, 120, 121, 121, 132, 132, 139, 139, 148, 148, 154, 154, 158, 158, 161, 161, 169, 169, 174, 174, 177, 177, 186, 186, 192, 192, 193, 193, 198, 198, 202, 202, 209, 209, 217, 217, 220, 220, 228, 228, 229, 229, 238, 238, 239, 239, 244, 244, 250, 250, 260, 260, 274, 274, 283, 283, 288, 288, 291, 291, 294, 294, 300, 300, 304, 304, 316, 316, 325, 325, 330, 330, 332, 332, 340, 340, 343, 343, 350, 350, 360, 360, 361, 361, 366, 366, 371, 371, 381, 381, 384, 384, 390, 390, 395, 395, 403, 403, 414, 414, 422, 422, 425, 425, 437, 437, 445, 445, 451, 451, 455, 455, 472, 472, 478, 478, 486, 486, 494, 494, 504, 504, 513, 513, 519, 519, 530, 530, 542, 542, 563, 563, 585, 585, 592, 592, 708, 708, 716, 716, 744, 744, 760, 760, 762, 762, 783, 783, 786, 786, 794, 794, 810, 810, 820, 820, 831, 831, 857, 857, 905, 905, 911, 911], "q = (1/2, 0, 1/2)": [72, 72, 77, 77, 85, 85, 95, 95, 96, 96, 108, 108, 117, 117, 122, 122, 125, 125, 130, 130, 133, 133, 138, 138, 145, 145, 150, 150, 152, 152, 160, 160, 163, 163, 166, 166, 172, 172, 179, 179, 188, 188, 195, 195, 198, 198, 205, 205, 214, 214, 217, 217, 220, 220, 221, 221, 227, 227, 231, 231, 240, 240, 246, 246, 256, 256, 260, 260, 281, 281, 284, 284, 290, 290, 296, 296, 302, 302, 304, 304, 308, 308, 313, 313, 321, 321, 321, 321, 331, 331, 340, 340, 347, 347, 350, 350, 352, 352, 356, 356, 370, 370, 375, 375, 378, 378, 382, 382, 388, 388, 394, 394, 405, 405, 425, 425, 428, 428, 431, 431, 441, 441, 442, 442, 447, 447, 452, 452, 464, 464, 467, 467, 487, 487, 493, 493, 507, 507, 516, 516, 523, 523, 526, 526, 554, 554, 558, 558, 586, 586, 593, 593, 706, 706, 728, 728, 742, 742, 759, 759, 762, 762, 768, 768, 784, 784, 798, 798, 811, 811, 826, 826, 831, 831, 851, 851, 905, 905, 912, 912]}, "dispersion_cm-1": {"(ζ, 0, 0)": {"ζ = 0": [0, 0, 0, 75, 85, 88, 89, 90, 95, 96, 103, 109, 110, 111, 113, 117, 119, "…", 863, 879, 899, 901, 901, 914], "ζ = 1/4*": [44, 47, 64, 78, 86, 87, 90, 95, 96, 100, 104, 107, 112, 118, 120, "…", 870, 902, 904, 905, 915], "ζ = 1/2": [59, 75, 76, 77, 88, 91, 92, 93, 95, 98, 104, 110, 114, 115, 119, "…", 857, 905, 907, 908, 916]}, "(0, ζ, 0)": {"ζ = 0": [0, 0, 0, 75, 85, 88, 88, 90, 95, 96, 103, 109, 111, 111, 111, 117, 119, "…", 895, 899, 901, 901, 907], "ζ = 1/4*": [30, 32, 59, 71, 74, 83, 85, 91, 97, 99, 104, 107, 108, 109, 110, "…", 894, 899, 900, 901, 904], "ζ = 1/2": [55, 55, 61, 61, 73, 73, 96, 96, 101, 101, 106, 106, 108, 108, 113, 113, 114, 114, 125, 125, 136, 136, 142, 142, 146, 146, 147, 147, 149, 149, "…", 817, 817, 843, 843, 887, 887, 900, 900, 902, 902]}, "(0, 0, ζ)": {"ζ = 0": [0, 0, 0, 75, 85, 88, 90, 91, 95, 96, 103, 109, 110, 111, 112, 117, 122, "…", 879, 880, 899, 901, 901, 902], "ζ = 1/4*": [30, 31, 50, 72, 79, 80, 91, 92, 95, 98, 101, 107, 109, 112, 115, "…", 880, 899, 900, 901, 902], "ζ = 1/2": [55, 55, 58, 58, 73, 73, 90, 90, 102, 102, 106, 106, 111, 111, 117, 117, 120, 120, 126, 126, 132, 132, 140, 140, 141, 141, 145, 145, 150, 150, "…", 823, 823, 849, 849, 881, 881, 900, 900, 902, 902]}}, "density_of_states": {"bin_width_cm-1": 50, "percent_of_modes": [0, 5, 10, 10, 9, 9, 10, 9, 8, 6, 5, 3, 0, 0, 3, 5, 4, 1, 2]}, "mean_frequency_cm-1": 378, "mean_frequency_by_element_cm-1": {"Y": 185, "Al": 497, "O": 437}, "debye_temperature_of_the_mean_frequency_K": 724, "widest_gap_cm-1": 94, "branch_groups": [{"branches": 148, "range_cm-1": [0, 574], "kinetic_energy_percent": {"O": 58, "Y": 32, "Al": 10}}, {"branches": 4, "range_cm-1": [581, 608], "kinetic_energy_percent": {"O": 62, "Al": 36}}, {"branches": 28, "range_cm-1": [702, 916], "kinetic_energy_percent": {"O": 73, "Al": 27}}], "zero_point_energy_meV_per_atom": 70.2, "vibrational_free_energy_meV_per_atom": {"50 K": 70, "100 K": 69, "200 K": 60, "298 K": 45, "600 K": -38, "1000 K": -203}, "vibrational_entropy_J_per_K_mol_atoms": {"50 K": 1.0, "100 K": 4.2, "200 K": 11.9, "298 K": 18.6, "600 K": 33.3, "1000 K": 45.4}, "isochoric_heat_capacity_J_per_K_mol_atoms": {"50 K": 2.5, "100 K": 7.4, "200 K": 14.8, "298 K": 18.7, "600 K": 22.9, "1000 K": 24.1}, "isochoric_specific_heat_at_298_K_J_per_g_K": 0.505, "mean_on_site_force_constant_N_per_m": {"Y": 224, "Al": 483, "O": 221}, "rms_displacement_along_one_axis_at_298_K_Å": {"Y": 0.069, "Al": 0.064, "O": 0.086}, "rms_displacement_along_one_axis_at_0_K_Å": {"Y": 0.036, "Al": 0.042, "O": 0.057}, "rms_displacement_by_axis_at_298_K_Å": {"Y": {"a": 0.066, "b": 0.066, "c": 0.075}, "Al": {"a": 0.065, "b": 0.064, "c": 0.064}, "O": {"a": 0.083, "b": 0.081, "c": 0.092}}}, "structure": {"cell": {"a": 7.373, "b": 10.47, "c": 11.136, "beta": 108.53}, "sites": [["Y", "4e", 0.0232, 0.0956, 0.3064], ["Y", "4e", 0.1624, 0.621, 0.5845], ["Y", "4e", 0.3394, 0.1272, 0.9382], ["Y", "4e", 0.476, 0.6098, 0.2146], ["Al", "4e", 0.217, 0.1798, 0.6277], ["Al", "4e", 0.3459, 0.6777, 0.886], ["O", "4e", 0.0738, 0.2349, 0.4807], ["O", "4e", 0.0777, 0.506, 0.3932], ["O", "4e", 0.2115, 0.0171, 0.653], ["O", "4e", 0.2107, 0.7366, 0.2526], ["O", "4e", 0.2309, 0.2387, 0.2687], ["O", "4e", 0.304, 0.5185, 0.8389], ["O", "4e", 0.3628, 0.731, 0.0378], ["O", "4e", 0.4334, 0.2391, 0.6163], ["O", "4e", 0.436, 0.5074, 0.608]], "relaxed_in": "r²SCAN", "starting_structure": "a measured one from the Crystallography Open Database"}, "ground_state": {"method": "r²SCAN", "program": "dft", "energy_above_hull_meV_per_atom": 20, "magnetic_order": "none"}, "notes_on_the_results": {"notes": ["The zone's boundary is listed only where a wave doubles the cell. The softest mode there has 61% of its kinetic energy on Y, 29% on O and 10% on Al. O moves furthest."]}, "run_times": {"this_property": ["r²SCAN single point, 193 runs: from 39 s (60 atoms, 16 k-points) to 15 min (120 atoms, 8 k-points) on 4 vCPUs, summing to 8.7 h.", "r²SCAN single point, 149 runs: from 16 s (60 atoms, 16 k-points) to 3.0 min (120 atoms, 2×2×2 k-mesh) on 16 vCPUs, summing to 2.5 h.", "r²SCAN single point, 69 runs (120 atoms): from 3 s (2×2×2 k-mesh) to 4 s (8 k-points) on one H100 GPU, summing to 4.4 min.", "r²SCAN DFPT permittivity and Born charges with their ground state (60 atoms, 12 k-points, further k-points of its own for the field's response): 46 s on 16 vCPUs (AMD EPYC).", "phonopy, phonon spectrum and thermal properties from given force constants (60 atoms): 24 s on 4 vCPUs (AMD EPYC).", "phonopy, phonon density of states from given force constants (60 atoms): 7 s on 4 vCPUs (AMD EPYC).", "phonopy, phonon dispersion from given force constants (60 atoms): 3 s on 4 vCPUs (AMD EPYC).", "Together these used 75 vCPU-hours and 4.4 min of an H100."]}}